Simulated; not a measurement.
{"formula": "ScRuSi", "space_group": "P-62m", "property": "surface energy and work function", "of": {"face": "(1 1 -2 0)", "terminations": ["Ru, with 2 Sc at 0.35 Å beneath it as cut", "2 Ru, with 3 Si at 0.87 Å beneath it as cut"]}, "method": {"name": "r²SCAN on a slab", "program": "dft", "known_error": "In our r²SCAN tests, work functions were 0.2 eV too low on average and up to 0.7 (37 faces of 16 crystals), and five elements' mean surface energies within 21% of measurement; compounds' are untested."}, "notes": ["The surface stress is rough: in our test on one face of a metal, it went from 0.8 to 1.9 N/m with the mesh and the thickness.", "The cut breaks 25.0 Sc–Ru (2.93 to 2.94 Å), 12.5 Sc–Si (2.69 to 2.76 Å) and 10.0 Ru–Si (2.63 Å) bonds per nm², for the two new faces together.", "The slab's two sides differ, so its energy and stress are their means, and any pair of numbers is in the order of the terminations.", "The slab is bare and stoichiometric. A learned potential (PET-OMat) chose its cut and starting positions, from which r²SCAN relaxed it, with its middle held. A reconstruction may have been missed, and no other thickness was tried."], "caution": "The crystal's structure or ground state is in some doubt; see the notes after the results.", "structure": {"cell": {"a": 6.894, "c": 3.357}, "sites": [["Sc", "3f", 0.4009, 0, 0], ["Ru", "3g", 0.7484, 0, 0.5], ["Si", "1a", 0, 0, 0], ["Si", "2d", "1/3", "2/3", 0.5]], "relaxed_in": "r²SCAN", "starting_structure": "a calculated one from the Materials Project", "slab": {"atoms": 27, "thickness_A": 10.3, "surface_cell": {"a": 3.36, "b": 11.94, "gamma": 90.0}}}, "values": {"mean_surface_energy_J_per_m2": 2.34, "work_function_eV": [3.69, 4.53], "mean_tensile_surface_stress_averaged_over_directions_N_per_m": 1.3, "outer_atoms_move_out_from_slab_middle_A": [{"Ru": -0.13}, {"Ru": -0.23}]}, "ground_state": {"method": "r²SCAN", "program": "dft", "energy_above_hull_meV_per_atom": 0, "magnetic_order": "none"}, "notes_on_the_results": {"notes": ["The remaining notes are on the crystal's structure and ground state.", "Learned potentials relaxed some other structures of this formula and put them higher, and DFT didn't calculate them, so one may still be lower."]}, "run_times": {"this_property": ["The learned potential PET-OMat, first guess at the structure, which DFT may not use (9 atoms): 8 s on 4 vCPUs (Intel Xeon).", "The learned potential PET-OMat, screening and relaxations of candidate slabs, 3 runs (at most 112 atoms): from 50 s (1 face) to 4.6 min (9 faces) on 16 vCPUs (AMD EPYC), summing to 6.8 min.", "r²SCAN relaxation in a fixed cell, 3 runs (cell with vacuum): from 50 s (27 atoms, 44 k-points, 6 steps) to 77 s (45 atoms, 25 k-points, 5 steps) on 16 vCPUs (AMD EPYC), summing to 3.1 min.", "r²SCAN single point, 3 runs (cell with vacuum): from 26 s (27 atoms, 85 k-points) to 63 s (45 atoms, 64 k-points) on 16 vCPUs (AMD EPYC), summing to 2.5 min.", "r²SCAN single point, 3 runs (9 atoms): from 77 s (1,496 k-points) to 99 s (1,728 k-points) on 4 vCPUs (AMD EPYC), summing to 4.3 min.", "Together these used 3.6 vCPU-hours.", "These runs were for 3 cuts of its faces together."]}}